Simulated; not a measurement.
{"formula": "Ba13Au2", "space_group": "P-1", "property": "Bader charges", "method": {"name": "r²SCAN, with Bader's analysis of the density", "program": "our DFT code", "known_error": "In our tests on over 100 crystals, our DFT code's and VASP's mean charges of an element differed by 0.01 e in the median, and by about 0.3 e at most, in perchlorates, where our DFT code's match a calculation with all the electrons."}, "notes": ["Sites are numbered by element in the order of the structure's list, and are given only where an element's atoms differ by 0.05 e or more.", "A Bader charge is not an oxidation state: in a salt it's usually smaller, and in an alloy it also counts how the atoms share the space.", "Our own script averages the atoms' charges, and gives any maximum of the density on a bond between two like atoms of a non-metal or metalloid to those atoms.", "The values leave out spin–orbit coupling.", "The remaining notes are on the crystal's structure and ground state.", "r²SCAN can give a metal moments that are too large, or that the real one lacks, and can choose the wrong order."], "caution": "Some of these results are doubtful; see the notes after them.", "values": {"mean_charges_e": null}, "structure": {"cell": {"a": 7.964, "b": 10.465, "c": 12.326, "alpha": 64.77, "beta": 84.48, "gamma": 81.68}, "sites": [["Ba", "1a", 0, 0, 0], ["Ba", "2i", 0.0877, 0.8493, 0.6934], ["Ba", "2i", 0.1507, 0.6917, 0.3855], ["Ba", "2i", 0.2361, 0.5348, 0.0774], ["Ba", "2i", 0.3052, 0.3808, 0.7707], ["Ba", "2i", 0.3794, 0.23, 0.4641], ["Ba", "2i", 0.4559, 0.0775, 0.1549], ["Au", "2i", 0.195, 0.1153, 0.7317]], "relaxed_in": "r²SCAN", "starting_structure": "a calculated one from the Alexandria database"}, "ground_state": {"method": "r²SCAN", "program": "our DFT code", "energy_above_hull_meV_per_atom": 0, "magnetic_order": "ferromagnetic", "kind_of_order_is_decided_in_this_method": false}, "notes_on_the_results": {"notes": ["A run for this analysis departs from the ground state's: a moment differs by 0.37 μB. So one of the two isn't converged, or they are in different states. For that reason its figures, which follow, don't count as the crystal's values.", "Bader charges, in e, as each element's mean: Ba +0.31 and Au −2.04.", "Where an element's atoms differ, their charges by site are: Ba1 +0.74, Ba2 +0.35, Ba3 +0.35, Ba4 −0.14, Ba5 +0.41, Ba6 +0.33 and Ba7 +0.38.", "The atoms' regions have mean volumes, in Å³, of: Ba 62.0 and Au 56.4.", "The remaining notes are on the crystal's structure and ground state.", "The magnetic order is undecided, since no order with opposed spins was tried."]}, "run_times": {"this_property": ["Our DFT code, r²SCAN single point with Bader charges (15 atoms, 112 k-points, spin-polarised): 23 min on 32 vCPUs (AMD EPYC)."]}}